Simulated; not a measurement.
{"formula": "Ti3Zn3C", "space_group": "Fd-3m", "property": "Raman spectrum", "method": {"name": "harmonic modes at Γ, from force constants by displacements in r²SCAN", "program": "The DFT code, with our own scripts for the modes and their symmetries", "known_error": "In our tests on 8 metals, half of 23 measured Raman lines were met within 2.1%, but three were 13 to 15% off."}, "notes": ["The lines' areas aren't calculated.", "Scattering by magnons is left out.", "The k-points can move a metal's low modes far: in our tests a denser mesh raised one by half in one metal, and made a large imaginary one real in another."], "caution": "Some of these results are doubtful; see the notes after them.", "values": {"lines_allowed_by_symmetry": 9, "strongest_line_cm-1": null, "strongest_line_percent_of_area": null, "strongest_line_efficiency_1e-9_per_cm_per_sr": null, "total_efficiency_1e-9_per_cm_per_sr": null, "lines": [{"frequency_cm-1": 141, "symmetry": "T2g", "kinetic_energy_and_motion": "Zn 82%, Ti 18%"}, {"frequency_cm-1": 150, "symmetry": "Eg", "kinetic_energy_and_motion": "Ti 78%, Zn 22%"}, {"frequency_cm-1": 182, "symmetry": "Eg", "kinetic_energy_and_motion": "Zn 78%, Ti 22%"}, {"frequency_cm-1": 188, "symmetry": "T2g", "kinetic_energy_and_motion": "Zn 92%"}, {"frequency_cm-1": 204, "symmetry": "T2g", "kinetic_energy_and_motion": "Ti 89%"}, {"frequency_cm-1": 205, "symmetry": "A1g", "kinetic_energy_and_motion": "Zn 100%"}, {"frequency_cm-1": 237, "symmetry": "A1g", "kinetic_energy_and_motion": "Ti 100%"}, {"frequency_cm-1": 262, "symmetry": "T2g", "kinetic_energy_and_motion": "Ti 86%"}, {"frequency_cm-1": 319, "symmetry": "T2g", "kinetic_energy_and_motion": "Ti 100%"}], "optical_modes_by_where_symmetry_allows_them": {"Raman": "2A1g + 2Eg + 5T2g", "infrared": "8T1u", "neither Raman nor infrared": "4A2u + 4Eu + 3T1g + 5T2u"}}, "structure": {"origin_choice": 2, "cell": {"a": 11.499}, "sites": [["Ti", "48f", 0.4417, 0.125, 0.125], ["Zn", "16c", 0, 0, 0], ["Zn", "32e", 0.2088, 0.2088, 0.2088], ["C", "16d", 0.5, 0.5, 0.5]], "relaxed_in": "r²SCAN", "starting_structure": "a calculated one from the Materials Project"}, "ground_state": {"method": "r²SCAN", "program": "dft", "energy_above_hull_meV_per_atom": 0, "magnetic_order": "ferromagnetic"}, "notes_on_the_results": {"notes": ["In r²SCAN the crystal has no gap, so any laser would be in resonance.", "A separate calculation of its harmonic spectrum, by frozen waves, found no imaginary mode at its own wavevectors.", "The remaining notes are on the crystal's structure and ground state.", "DFT often gives a metal weak moments that the real one lacks, so this one's may not be real."]}, "run_times": {"this_property": ["r²SCAN finite-difference Γ-point phonons with their ground state (28 atoms, 6×6×6 k-mesh, spin-polarised): 37 min on 16 vCPUs (Intel Xeon)."]}}